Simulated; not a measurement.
{"formula": "SrY2O4", "space_group": "Cmcm", "property": "point defect", "of": {"defect": "Mn on Y's site"}, "method": {"name": "r²SCAN supercell at one k-point, searched from several starting structures in PBEsol, relaxed in VASP, given its energies by single points in our DFT code, corrected for its size, and set against HSE06's band edges", "program": "VASP 6.6.1 for the supercells' structures, with our DFT code for their energies, our DFT code for the band edges and the permittivity, and pydefect 0.10.1 for the correction", "known_error": "Twenty-nine levels of Ti to Cu, nearly all in tetrahedral semiconductors, were 0.2 eV from measured ones on average, but both in gaps of over 3.5 eV were 0.8 too high; formation energies were 0.5 eV off for Schottky and Frenkel pairs, nearly all in halides, and a like calculation of neutral oxygen vacancies was 0.8 eV off. All those tests but the oxygen vacancies' had VASP's energies for the supercells, and not our DFT code's. The cells weren't relaxed again in our DFT code, which would usually change the energies only slightly. A capture's relaxation and emission peak are more sensitive to that."}, "notes": ["Charges from +4 to −2 were calculated, in a supercell of 70 atoms whose images lie 10.1 Å apart. There, at one mean-value k-point, away from Γ, VASP relaxed 43 defect structures with PBEsol, and then, with r²SCAN, the best at each charge that the defect held. A relaxation stops, often at its first step in the second functional, once it is predicted to gain under 4 meV more in the first or 8 meV in the second, and that gain is counted. One that runs out of steps may have up to 50 meV left. The size correction (after Kumagai and Oba) uses a static permittivity of 16.2 to 19.2 by axis.", "The remaining notes are on the crystal's structure and ground state.", "The gap in r²SCAN is typically 20 to 30% too narrow, by our tests."], "caution": "Some of these results are doubtful; see the notes after them.", "structure": {"cell": {"a": 3.363, "b": 11.15, "c": 11.096}, "sites": [["Sr", "4c", 0, 0.1128, 0.25], ["Y", "8f", 0, 0.3669, 0.0727], ["O", "4a", 0, 0, 0], ["O", "4c", 0, 0.4545, 0.25], ["O", "8f", 0, 0.2645, 0.6087]], "relaxed_in": "r²SCAN", "starting_structure": "a calculated one from the Alexandria database"}, "values": {"host_band_gap_eV": 4.7, "stable_charges": [2, 1, 0, -1], "further_charges_may_be_stable": true, "transition_levels": [{"charges": "+2/+1", "above_valence_band_eV": 0.52, "below_conduction_band_eV": 4.18}, {"charges": "+1/0", "above_valence_band_eV": 2.0, "below_conduction_band_eV": 2.7}, {"charges": "0/-1", "above_valence_band_eV": 3.02, "below_conduction_band_eV": 1.68}], "formation_energy_with_fermi_level_at_valence_band_top_eV": {"+4": -1.03, "+2": -1.28, "+1": -0.76, "0": 1.24, "-1": 4.25}, "formation_energy_with_fermi_level_in_mid_gap_eV": 1.24, "growth_for_these_energies": {"favours_the_defect": "most", "chemical_potentials_from_elements_at_0_K_eV": {"Mn": -0.08, "Y": -3.69}, "in_equilibrium_with": ["the phases into which the crystal would decompose, in its place", "solid SrO from the Materials Project", "solid Y₂O₃ from the Materials Project", "solid Sr₄Mn₂O₇ (structure by analogy)"]}, "unpaired_electrons": {"+2": 2, "+1": 3, "0": 4, "-1": 5}, "capture_of_a_carrier": {"charge_before": 1, "captures": "electron", "zero_phonon_line_eV": 2.7, "relaxation_energy_eV": 1.37, "mean_phonon_energy_meV": 67, "huang_rhys_factor": 20.6, "classical_barrier_to_nonradiative_capture_eV": 0.32, "emission_peak_if_radiative_eV": 1.33, "emission_width_at_300_K_eV": 0.77}}, "ground_state": {"method": "r²SCAN", "program": "our DFT code", "energy_above_hull_meV_per_atom": 32, "magnetic_order": "none"}, "notes_on_the_results": {"notes": ["Aligned by the mean electrostatic potential, HSE06's valence-band top lies 0.76 eV below r²SCAN's, and its conduction-band bottom 0.26 eV above r²SCAN's, whose gap is 3.68 eV with the supercell's settings. Unless it is said below, a deep level stays put while those edges move, so its depth changes by that edge's shift.", "The formation energies and levels are from single points in our DFT code with r²SCAN, at the same k-point, on the structures that VASP relaxed: the perfect cell's and the defect's at charges of +4, +2, +1, 0, −1 and −2. The elements' energies are our DFT code's too, as the chemical potentials are. The structures, the spins, the orbitals that decide which states count and the relaxation that follows a capture are VASP's. So are r²SCAN's own gap and band edges above, and the energy by which the perfect crystal traps a carrier, which therefore compares only roughly with the energies here. Any other structure's energy is VASP's, plus the two codes' difference at the nearest of those charges.", "At a charge of +2, with two unpaired electrons and 91% of the atoms' spin on one Mn, it has 4 O at 1.69 to 1.82 Å, where Y had 6 O at 2.20 to 2.38 Å (of which 2 O are now 2.88 Å away), and lies 0.4 Å off the site, and one O atom has moved 0.8 Å towards the defect's site. At a charge of +1, with three unpaired electrons and 95% of the atoms' spin on one Mn, it has 6 O at 1.84 to 2.49 Å, where Y had 6 O at 2.20 to 2.38 Å. At a charge of 0, with four unpaired electrons and 95% of the atoms' spin on one Mn, it has 4 O at 1.89 to 2.01 Å, where Y had 6 O at 2.20 to 2.38 Å (of which 2 O are now 2.76 Å away), and lies 0.3 Å off the site. At a charge of −1, with five unpaired electrons and 95% of the atoms' spin on one Mn, it has 4 O at 2.06 to 2.20 Å, where Y had 6 O at 2.20 to 2.38 Å (of which 2 O are now 2.72 Å away).", "At a charge of +4 it or the atoms near it can rearrange, but the best such structure that was found misses being stable by 0.24 eV where it comes nearest: it has 5 O at 1.68 to 1.99 Å, where Y had 6 O at 2.20 to 2.38 Å (of which 1 O is now 2.99 Å away), and lies 0.4 Å off the site.", "These energies put the crystal 22 meV per atom above its competing phases of other formulas, which is within the functional's error, so it is taken as level with them, which narrows the chemical potentials' range or fixes them.", "At a charge of +1 the defect can capture an electron from the conduction-band bottom, which frees 2.70 eV. The atoms then move, by 2.7 amu^½ Å in mass-weighted distance, and give 1.37 eV to phonons, so the emission peaks at 1.33 eV. Of that relaxation, 0.39 eV is the correction for the cell's size, mostly for the ions' polarisation beyond it. The motion and its forces are only those within the cell. By the forces that set off that motion, the phonons' mean energy is 67 meV, and so the Huang–Rhys factor is 21. That makes the band 0.71 eV wide at half its height in the cold, and 0.77 eV at 300 K. The two states' parabolas cross 0.32 eV up, which is the classical barrier to capture without light. Any error in HSE06's gap passes into these energies. Stiff modes rule the phonons' mean energy, so the Huang–Rhys factor is a lower bound. This isn't the light of a transition within Mn's own d or f shells, which wasn't calculated. In our tests in GaN, this method's emission peaks were 0.15 to 0.9 eV too low.", "At a charge of +4, −1 and −2 at least one starting structure didn't settle, or rearranged the whole cell, and is left out. Where Mn has a partly filled d or f shell, its levels are less sure, since r²SCAN misplaces such a shell. At a charge of +4 a state with four unpaired electrons lay lowest in PBEsol, but had some of its charge in a band. So the one that was kept, with no unpaired electrons, may be an excited state, and that charge more stable than it seems. Not every starting structure settled in the search for a distortion that traps an electron at a charge of +4, so a lower state at a charge of +3 may have been missed.", "With the Fermi level at the valence-band top, the formation energy is 12.18 eV at a charge of −2. By these runs that charge is never stable, and in a larger cell the defect may not keep it.", "O₂ is taken as no richer than at 1000 K and 1 bar, and all else is at 0 K. With the Fermi level less than 0.76 eV above the valence-band top, or less than 0.45 eV below the conduction-band bottom, its energy is below zero, so it would form until it had pushed the Fermi level back.", "The size correction reaches 1.6 eV, so the energy at a charge of +4 is less sure. The level (+2/+1) lies inside r²SCAN's own valence band, and would leave the gap if it moved with that edge to HSE06's. By this method, the last hole at a charge of +2 is bound hardly more deeply, if at all, than one that traps itself in the perfect crystal, which gains 0.62 eV with its self-interaction avoided. So it may belong or pass to the host, and that charge may not be stable. Only the nearest neighbours are listed, so longer bonds may be left out. HSE06 often makes so wide a gap too narrow, by a few tenths of an eV or, in the widest, by over 2 eV, so levels may lie further from one edge or both than is given, and one just inside the true gap may be missed. The edges' error also passes into the formation energies of charged states, and of those with a shallow or localised carrier.", "The remaining notes are on the crystal's structure and ground state.", "The crystal lies 32 meV per atom above another structure of this formula, a measured one (COD 2002282) in space group Pnma."]}, "run_times": {"this_property": ["Our DFT code, r²SCAN single point (14 atoms, 48 k-points): 9 s on 4 vCPUs (AMD EPYC).", "Our DFT code, HSE06 single point with band energies (14 atoms, 24 k-points, bands at 1 k-point): 30 s on 16 vCPUs (AMD EPYC).", "Our DFT code, r²SCAN single point with band energies (14 atoms, 96 k-points, bands at 4 k-points): 13 s on 4 vCPUs (AMD EPYC).", "Our DFT code, r²SCAN DFPT Γ-point phonons, permittivity and Born charges with their ground state (14 atoms, 48 k-points, further k-points of its own for the field's response): 28 s on 16 vCPUs (AMD EPYC).", "pydefect, finite-size charge corrections, 42 runs: 2 to 3 s each on 4 vCPUs, summing to 92 s.", "Our DFT code, r²SCAN single point, 7 runs (70 atoms, 1 k-point): from 13 s to 1.9 min (spin-polarised, charged cell) on 4 vCPUs, summing to 7.4 min.", "Its runs, timed or not, include those on the perfect crystal, and any on an element, but not those behind its hull of competing phases."]}}